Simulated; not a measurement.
{"subject": "Segregation of Ti in place of Ru to the Σ9 (221)[1-10] symmetric tilt boundary of RuAl (CsCl type)", "series": ["Guests in place of Ru at the Σ9 (221)[1-10] symmetric tilt boundary of RuAl (CsCl type), in which the guest changes", "Ti in place of Ru at the grain boundaries of RuAl (CsCl type), in which the boundary changes"], "method": "Plane-wave PAW r²SCAN, at a cutoff of 450 eV, with no spin–orbit coupling, zero-point energy or entropy. The periodic cell has 144 sites and one guest for every 0.80 nm² of the boundary, 8.9 Å from its images. Its size is fixed, and its second boundary, whose atoms are held, is 12.2 Å away. The learned potential PET-MAD proposed forms at the boundary from 36 starts. r²SCAN relaxed 4 of those forms, mostly the likeliest to be lowest. The perfect crystal, in a cell of 128 sites, was searched likewise. Throughout, the perfect crystal included, the guest replaces one Ru atom. It may prefer another sort of site, which isn't compared here. A guest beside a vacancy wasn't tried, and a large one may lie lower there. Relaxations ran to 0.015 eV/Å, looser than the program's default, on 5 k-points with a Gaussian smearing of 0.25 eV. Each energy is a single point on 30 k-points, at a smearing of 0.15 eV, with a search for lower electronic states, extrapolated to no smearing. In those the program solves a few k-points and interpolates to the rest, which isn't its default, and the search's trials take a coarser mesh. The other cells' meshes are about as dense. The other methods are such single points on r²SCAN's lowest structures, scaled to their own volume of RuAl: PBEsol (360 eV, lengths × 0.9975) and RPBE (360 eV, lengths × 1.0131). Neighbours are an element's atoms up to 1.25 times as far as its nearest. A segregation energy is a form's energy less that of the guest's lowest form in the perfect crystal, so a negative one means that the boundary binds it. Whether the guest would dissolve or precipitate isn't tested.", "known_errors": "In our tests on 6 cases in conducting compounds, twice the area moved the lowest segregation energy by 0.03 eV on average (3% of the mean size, and at most 0.05 eV), and the change in the work of separation by 0.02 eV on average (2% of the mean size, and at most 0.03 eV). Harder searches on other potentials found a form over 0.05 eV lower, in the bulk or at the boundary, in 1 of 20 random cases, and on the faces in 1 of 20. The wider cells were of NiAl, RuAl and TiN, the searches were in those, ZrN and TaN, and neither had a silicide or an antisite.", "lab_check": "Too few measurements could be compared to pass or fail our segregation energies in conducting compounds. Against the only one, a loosely measured free energy in NiAl, r²SCAN bound the guest too strongly, by 438% of the measured size.", "clean_boundary": {"method": "r²SCAN", "crystal": "CsCl type", "sigma": 9, "disorientation_deg": 38.94, "energy_J_m2": 1.582, "excess_volume_A": 0.28, "work_of_separation_J_m2": 3.98, "roomiest_hole_radius_A": 2.03, "roomiest_hole_radius_in_the_bulk_A": 1.67, "repeat_in_coincidence_cells": 1, "found_by": "A search of 1,009 trials on interatomic potentials, ranked by the learned PET-MAD, varied the grains' slide, the boundary's number of atoms and its repeat, at the crystal's composition. r²SCAN relaxed the lowest candidates, and this is the lowest of those that ended soundly, or the simplest that ties with it. Another form lies within 3% of its energy."}, "in_the_perfect_crystal": [{"form": "in place of Ru", "r²SCAN": {"site_without_the_guest": {"neighbours": "8 Al at a mean 2.58 Å and 6 Ru at a mean 2.98 Å", "Voronoi_volume_A3": 13.3}, "guest_to_neighbours_A": {"Al": [2.74, 2.74, 2.74, 2.74, 2.74, 2.74, 2.74, 2.74], "Ru": [2.85, 2.85, 2.85, 2.85, 2.86, 2.86]}, "guest_Voronoi_volume_A3": 14.4, "largest_move_of_the_host_A": 0.15, "guest_Bader_charge_e": 1.24, "guest_Hirshfeld_moment_muB": 0.0}, "PBEsol": {"guest_Hirshfeld_moment_muB": 0.0}, "RPBE": {"guest_Hirshfeld_moment_muB": 0.0}}], "at_the_boundary": [{"form": "in place of Ru, 2.9 Å from the plane", "such_places_per_nm2": 7.49, "r²SCAN": {"site_without_the_guest": {"neighbours": "8 Al at a mean 2.68 Å and 6 Ru at a mean 2.94 Å", "Voronoi_volume_A3": 14.0}, "guest_off_that_site_A": 0.34, "guest_to_neighbours_A": {"Ru": [2.5, 2.51, 2.51], "Al": [2.63, 2.67, 2.67, 2.9, 2.91, 2.91, 3.04, 3.09]}, "guest_Voronoi_volume_A3": 14.9, "largest_move_of_the_host_A": 0.37, "guest_Bader_charge_e": 1.27, "guest_Hirshfeld_moment_muB": 0.0, "segregation_energy_eV": -0.94}, "PBEsol": {"guest_Hirshfeld_moment_muB": 0.0}, "RPBE": {"guest_Hirshfeld_moment_muB": 0.0}}, {"form": "in place of Ru, 1.3 Å from the plane", "such_places_per_nm2": 7.49, "r²SCAN": {"site_without_the_guest": {"neighbours": "7 Al at a mean 2.64 Å and 5 Ru at a mean 2.82 Å", "Voronoi_volume_A3": 13.8}, "guest_to_neighbours_A": {"Ru": [2.38, 2.66, 2.67, 2.68], "Al": [2.57, 2.74, 2.78, 2.89, 2.89, 2.91, 2.91]}, "guest_Voronoi_volume_A3": 15.0, "largest_move_of_the_host_A": 0.45, "guest_Bader_charge_e": 1.24, "guest_Hirshfeld_moment_muB": 0.0, "segregation_energy_eV": -0.86}}, {"form": "in place of Ru, 2.2 Å from the plane (the tightest site)", "such_places_per_nm2": 7.49, "r²SCAN": {"site_without_the_guest": {"neighbours": "7 Al at a mean 2.52 Å and 6 Ru at a mean 3.03 Å", "Voronoi_volume_A3": 13.3}, "guest_off_that_site_A": 0.48, "guest_to_neighbours_A": {"Ru": [2.36, 2.83, 2.83], "Al": [2.51, 2.6, 2.6, 2.75, 2.87, 2.87, 2.99, 3.01]}, "guest_Voronoi_volume_A3": 14.7, "largest_move_of_the_host_A": 0.45, "guest_Bader_charge_e": 1.18, "guest_Hirshfeld_moment_muB": 0.0, "segregation_energy_eV": -0.05}}, {"form": "in place of Ru, on the plane (the roomiest site)", "such_places_per_nm2": 3.75, "r²SCAN": {"site_without_the_guest": {"neighbours": "8 Al at a mean 2.62 Å and 6 Ru at a mean 3.06 Å", "Voronoi_volume_A3": 14.1}, "guest_to_neighbours_A": {"Ru": [2.45, 2.91, 2.92, 2.97], "Al": [2.69, 2.72, 2.73, 2.81, 2.82, 2.84, 2.98, 3.03]}, "guest_Voronoi_volume_A3": 15.7, "largest_move_of_the_host_A": 0.41, "guest_Bader_charge_e": 1.22, "guest_Hirshfeld_moment_muB": 0.0, "segregation_energy_eV": 0.53}}], "lowest_form": {"segregation_energy_eV": {"r²SCAN": -0.94, "PBEsol": -0.96, "RPBE": -0.89}, "agreement": "The methods agree on the sign. In r²SCAN, PBEsol and RPBE the boundary binds the guest. They span 0.07 eV, or 7% of the largest."}, "cohesion": {"method": "The cell is parted at the weakest cut that was found for the clean boundary (others may be as weak) by 13 Å of vacuum, with a dipole correction, and relaxed. The change in the work of separation is the guest's energy on the faces less that in its lowest form at the boundary (Rice and Wang's measure), so a positive one strengthens it and a negative one embrittles it. This is ideal brittle parting, with no plasticity, and it matters only as far as the guest gathers there. r²SCAN relaxed 4 of the potential's forms on the faces.", "lab_check": "Too few measurements could be compared to pass or fail our changes to cohesion in conducting compounds. r²SCAN had the right sign for 0 of 2 guests that mechanical tests find to strengthen NiAl's boundaries, or for 2 of 2 with the guest left where the cut finds it. No other compound was checked.", "doubts": ["Some of these results are doubtful; see the notes after them."], "with_the_guest_in_its_lowest_form_on_or_just_under_either_face": {"form": "0.5 Å beyond the outermost plane of a face that ends in Al and Ru, with one Ru site left empty 2.9 Å away", "r²SCAN": {"site_without_the_guest": {"neighbours": "4 Al at a mean 2.55 Å and 3 Ru at a mean 2.75 Å"}, "guest_off_that_site_A": 2.86, "guest_to_neighbours_A": {"Ru": [2.34, 2.36, 2.46], "Al": [2.71, 2.99, 3.06]}, "largest_move_of_the_host_A": 0.19, "guest_Bader_charge_e": 1.12, "guest_Hirshfeld_moment_muB": 0.15, "change_in_work_function_eV": -0.36, "segregation_energy_eV": -2.27}, "PBEsol": {"guest_Hirshfeld_moment_muB": 0.02}, "RPBE": {"guest_Hirshfeld_moment_muB": 0.05}, "change_in_work_of_separation_eV_per_guest": {"r²SCAN": -1.33, "PBEsol": -2.08, "RPBE": -1.57}, "at_this_coverage": {"r²SCAN": {"J_m2": -0.27, "percent_of_the_clean_work": -6.7}}, "agreement": "The methods agree on the sign. In r²SCAN, PBEsol and RPBE it lowers the work of separation of the boundary. They span 0.75 eV, or 36% of the largest."}, "with_the_guest_left_where_that_cut_finds_it": "That cut misses the guest, which stays 1.3 Å under a face.", "notes_on_the_results": {"doubts": ["In r²SCAN, PBEsol and RPBE, on the faces, the cell without the guest is magnetic, and the guest can change its moments.", "So its faces are metastable, and the value of a guest that disturbs them is unsure by up to about 0.4 eV."]}}, "structure": {"about": "The lowest form at the boundary, relaxed in r²SCAN, in Å, from the guest outwards. The boundary is normal to z.", "cell": [[6.328, 6.328, 0.0], [-6.328, 6.328, 0.0], [0.0, 0.0, 24.43]], "atoms": "Ti 0.00 0.00 0.00; Ru 0.00 -2.47 0.40; Ru 2.01 0.71 1.32; Ru -2.02 0.71 1.32; Al 0.00 2.39 1.08; Al 2.28 -1.39 -0.01; Al -2.28 -1.39 -0.01; Al 0.00 -1.99 -2.11; Al -2.19 1.60 -1.07; Al 2.18 1.60 -1.07; Al 0.00 -0.52 3.00; Al 0.00 0.82 -2.98; Ru 0.00 2.89 -1.49; Ru 2.10 -0.55 -2.43; Ru -2.10 -0.55 -2.43; Ru 2.10 -1.94 2.61; Ru -2.10 -1.94 2.61; Ru 2.07 3.64 0.45; Ru -2.07 3.64 0.45; Ru -2.09 -3.35 -1.54; Ru 2.09 -3.35 -1.54; Ru 4.26 0.16 -0.32; Ru -4.26 0.16 -0.32; Al 0.00 -3.45 2.59; Al 2.12 2.88 2.65; Al -2.12 2.88 2.65; Ru 2.14 0.75 3.90; Ru -2.14 0.75 3.90; Al 2.10 -4.00 0.94; Al -2.11 -4.00 0.94; Ru 2.11 2.26 -3.49; Ru -2.11 2.26 -3.48; Ru 0.00 -1.24 -4.52; Al 0.00 -4.71 -1.06; Al 0.00 2.32 4.31; Al 0.00 4.96 -0.04; Al 4.21 -0.55 2.57; Al -4.21 -0.56 2.60; Al 4.23 -1.94 -2.02; Al -4.24 -1.94 -2.02; Ru 0.00 4.41 2.65; Al 4.22 0.82 -2.93; Al -4.22 0.82 -2.93; Al 2.11 -2.62 -4.04; Al -2.11 -2.62 -4.04; Al 2.11 0.13 -4.94; Al -2.11 0.13 -4.94; Ru 0.00 -4.09 -3.51; Al 0.00 3.70 -4.01; Ru 0.00 -2.63 4.80; Ru 0.00 0.17 5.65; Ru 0.00 1.58 -5.44; Ru 0.00 -5.62 1.36; Al -2.09 -1.33 5.28; Al 2.09 -1.33 5.28; Al -2.10 -3.99 4.30; Al 2.10 -3.99 4.30; Ru 0.00 5.78 -2.47; Ru 4.22 -1.25 -4.50; Ru -4.22 -1.25 -4.50; Ru 2.12 3.71 4.83; Ru -2.12 3.71 4.83; Al 0.00 -3.38 -5.92; Ru 0.00 -5.60 3.90; Al 2.11 1.59 6.31; Al -2.11 1.60 6.31; Al 2.11 2.95 -5.90; Al -2.11 2.95 -5.90; Al 0.00 -0.44 -6.95; Ru 4.23 0.16 5.57; Ru -4.23 0.16 5.57; Ru 4.22 1.57 -5.43; Ru -4.22 1.57 -5.43; Ru 2.12 -1.94 -6.65; Ru -2.11 -1.94 -6.65; Al 0.00 4.98 5.29; Ru 0.00 2.97 6.81; Al 0.00 -1.92 7.27; Ru 2.11 0.84 -7.40; Ru -2.11 0.84 -7.40; Ru 2.11 -3.35 6.80; Ru -2.11 -3.35 6.80; Al 0.00 -4.73 6.32; Al 0.00 -6.22 -4.96; Ru 0.00 4.38 -6.65; Ru 2.11 -0.54 7.73; Ru -2.11 -0.54 7.73; Al -4.22 -0.44 -6.94; Al 4.22 -0.44 -6.94; Al 0.00 2.21 -7.92; Al 0.00 0.83 8.21; Al 4.22 -1.91 7.28; Al -4.22 -1.91 7.28; Ru 0.00 -2.51 -8.32; Al 2.11 -4.12 -7.92; Al -2.11 -4.12 -7.92; Ru 0.00 -5.48 -7.40; Al 4.22 0.83 8.18; Al -4.22 0.83 8.18; Ru 2.11 2.28 8.74; Ru -2.11 2.28 8.74; Ru 2.11 3.82 -8.32; Ru -2.11 3.82 -8.32; Ru 0.00 0.15 -9.59; Ru 0.00 -4.05 8.74; Ru 0.00 5.79 7.73; Ru 0.00 -1.24 9.76; Al 2.11 -2.61 9.29; Al -2.11 -2.60 9.29; Al 2.11 -1.24 -9.59; Al -2.11 -1.24 -9.59; Al 2.11 1.66 -9.59; Al -2.11 1.66 -9.59; Al 0.00 3.72 9.30; Al 2.11 0.14 10.20; Al -2.11 0.14 10.20; Ru 4.22 0.15 -9.59; Ru -4.22 0.15 -9.59; Al 0.00 -4.66 -9.59; Ru 4.22 -1.24 9.76; Ru -4.22 -1.24 9.76; Ru 0.00 1.58 10.69; Al 0.00 5.08 -9.59; Ru 0.00 -2.51 -10.85; Al 0.00 2.21 -11.26; Ru 4.22 1.58 10.68; Ru -4.22 1.58 10.68; Al 0.00 -3.37 11.16; Ru 2.11 3.82 -10.85; Ru -2.11 3.82 -10.85; Al 2.11 2.96 11.16; Al -2.11 2.96 11.16; Al 0.00 -6.19 10.20; Ru 2.11 0.85 -11.77; Ru -2.11 0.85 -11.77; Al 2.11 -4.12 -11.26; Al -2.11 -4.12 -11.26; Al 0.00 -0.44 12.19; Ru 2.11 -1.94 11.91; Ru -2.11 -1.94 11.91; Ru 0.00 4.39 11.91; Al 4.22 -0.43 12.19; Al -4.22 -0.43 12.19; Ru 0.00 -5.48 -11.78"}, "run_times": ["relaxations with the learned potential PET-MAD, which propose the guest's sites, 3 runs (128 to 144 atoms): 54 to 266 s each on 16 vCPUs (AMD EPYC).", "r²SCAN relaxation, 8 runs (128 to 144 atoms): 93 to 464 s each on 8 vCPUs (AMD EPYC, Intel Xeon).", "r²SCAN single point, with a search for lower electronic states, in the DFT code, 5 runs (128 to 144 atoms): 162 to 1,587 s each on 16 vCPUs (AMD EPYC, Intel Xeon).", "r²SCAN single point, with a search for lower electronic states, in the DFT code, 3 runs (128 to 144 atoms): 34 to 94 s each on one H200.", "PBEsol stresses of the perfect crystal, for its lattice, in the DFT code (2 atoms): 5 s on 16 vCPUs (AMD EPYC).", "PBEsol single point, with a search for lower electronic states, in the DFT code, 3 runs (128 to 144 atoms): 17 to 43 s each on one H200.", "RPBE stresses of the perfect crystal, for its lattice, in the DFT code (2 atoms): 5 s on 16 vCPUs (AMD EPYC).", "RPBE single point, with a search for lower electronic states, in the DFT code, 2 runs (128 to 144 atoms): 26 to 45 s each on one H200.", "RPBE single point, with a search for lower electronic states, in the DFT code, 3 runs (128 to 144 atoms): 21 to 31 s each on one H100.", "PBEsol single point, with a search for lower electronic states, in the DFT code, 2 runs (144 atoms): 221 to 277 s each on 16 vCPUs (AMD EPYC).", "RPBE single point, with a search for lower electronic states, in the DFT code, 2 runs (144 atoms): 305 to 425 s each on 16 vCPUs (AMD EPYC, Intel Xeon).", "r²SCAN relaxation, 4 runs (144 atoms): 481 to 2,525 s each on 16 vCPUs (AMD EPYC, Intel Xeon).", "r²SCAN relaxation, 3 runs (144 atoms): 20 to 32 s each on one H100.", "r²SCAN single point, with a search for lower electronic states, in the DFT code, 2 runs (144 atoms): 88 to 89 s each on one H100.", "PBEsol single point, with a search for lower electronic states, in the DFT code, 2 runs (144 atoms): 30 to 31 s each on one H100."]}